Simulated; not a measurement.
{"formula": "KCuHfS3", "space_group": "Cmcm", "property": "lattice thermal conductivity", "of": {"temperature_K": 600}, "method": {"name": "the phonons' Boltzmann equation with three-phonon, four-phonon and isotope scattering, and wave-like tunnelling between branches, on forces from r²SCAN", "program": "The DFT code, phono3py 4.13 and FourPhonon 1.3, with our own scripts for the force constants", "known_error": "In our tests near 300 K, some in PBEsol, crystals that were too anharmonic for this method or had imaginary modes came out at 0.3 to 4 times the measured value."}, "notes": ["The crystal is taken as perfectly ordered, and any mixing of its elements on one kind of site, as in a solid solution, would usually lower the conductivity, and greatly if their masses differ widely.", "An element's sites are numbered in the order in which the structure lists them.", "Wavevectors q are in the reciprocal axes of the conventional cell. After ≡ comes the shortest equivalent one.", "The values leave out spin–orbit coupling.", "The remaining notes are on the crystal's structure and ground state.", "r²SCAN puts Cu's and Ag's filled d levels too high, so such a compound's gap is typically 0.6 to 1.1 eV too narrow, and can close."], "caution": "Some of these results are doubtful; see the notes after them.", "structure": {"cell": {"a": 3.724, "b": 14.103, "c": 9.748}, "sites": [["K", "4c", 0, 0.2556, 0.25], ["Cu", "4c", 0, 0.5358, 0.25], ["Hf", "4a", 0, 0, 0], ["S", "4c", 0, 0.9378, 0.25], ["S", "8f", 0, 0.3794, 0.5517]], "relaxed_in": "r²SCAN", "starting_structure": "a calculated one from the Materials Project"}, "values": {"conductivity_W_per_m_K": null}, "ground_state": {"method": "r²SCAN", "program": "dft", "energy_above_hull_meV_per_atom": 0, "magnetic_order": "none"}, "notes_on_the_results": {"notes": ["The conductivity isn't settled, since in displacements as large as thermal motion's at 600 K the cubic forces are 30.9% of the harmonic ones, and we trust force constants of the lattice at rest only up to 30%. Its phonons' widths are on average 6.4% of their frequencies. The fitted force constants give no imaginary phonon.", "The solution itself came to 1.43 W/(m K), as a mean over directions. That and the figures below may be far off, and count as no values. In our tests, crystals that were too anharmonic mostly came out at 0.4 to 0.9 times their measured conductivities, but CuI at 4 times. The force constants were fitted to the forces in 118 randomly displaced supercells, with Born charges found by perturbation theory with r²SCAN.", "By direction, the solution came to 2.09 W/(m K) along a, 0.45 along b and 1.74 along c.", "The heat capacity is 1.90 MJ/(m³ K). In displacements as large as classical thermal motion's, the cubic forces are 31% of the harmonic ones. The strongest bonds set that figure, which says little of a loosely held atom. Over all the modes, most of which carry little heat, the phonons' widths are on average 6.4% of their frequencies. Four-phonon collisions make 26% of the scattering of those that carry the heat.", "Half of the heat is carried by phonons below 55 cm⁻¹, and nine tenths below 121, in a spectrum that reaches 344. Half is carried by free paths of over 7.5 nm, in modes that hold 1.8% of the heat capacity. Half is carried by phonons that are faster than 2.4 km/s, and half by those that live longer than 3.3 ps. These medians follow whichever modes still carry the heat, so more scattering can raise them. Those figures are of the mean over directions. In the worst one, half of the heat is carried by modes that hold 0.18% of the heat capacity, and the carriers' velocities have a median component that way of 1.5 km/s, and their lifetimes a median of 6.5 ps. In the best, those are 1.4%, 1.9 km/s and 3.5 ps.", "By frequency, 29% of the heat is carried below 40 cm⁻¹, and from there, in steps of 20 cm⁻¹, the shares are 28, 18, 8, 6, 2, 1, 1 and 1%, with 5% above 200. By branch, counted from the lowest at each wavevector, the first 6 carry 14, 22, 25, 6, 8 and 2%, and the other 30 together 22%.", "These are the 8 modes with the largest shares of the heat on this mesh of 750 wavevectors, each with its number of equivalent wavevectors, its frequency, speed and lifetime, and their joint share: branch 3 at q = (1/15, 0, 0), ×2, 30 cm⁻¹, 4.9 km/s, 20 ps, 3.4%; branch 3 at q = (1/15, 1/5, 1/5), ×8, 45 cm⁻¹, 4.5 km/s, 5.4 ps, 2.3%; branch 3 at q = (1/15, 1/5, 0), ×4, 33 cm⁻¹, 4.5 km/s, 9.1 ps, 2.1%; branch 3 at q = (1/15, 0, 1/5), ×4, 44 cm⁻¹, 4.7 km/s, 7.3 ps, 2.0%; branch 3 at q = (0, 1/5, 1/5), ×4, 39 cm⁻¹, 5.1 km/s, 5.7 ps, 1.9%; branch 3 at q = (0, 0, 1/5), ×2, 38 cm⁻¹, 5.3 km/s, 7.0 ps, 1.6%; branch 2 at q = (1/15, 1/5, 1/5), ×8, 32 cm⁻¹, 3.1 km/s, 7.3 ps, 1.5%; branch 2 at q = (1/15, 0, 1/5), ×4, 31 cm⁻¹, 3.3 km/s, 11 ps, 1.4%. The modes nearest Γ also stand for the longer waves that the mesh misses, so their shares, and those of the lowest frequencies, depend on the mesh. The four-phonon rates are sampled at random, so the lifetime and share of a mode that is scattered mostly that way can be far off.", "It would be 42% higher without four-phonon scattering, the same with one isotope of each element, and 1% lower by relaxation times, which treat every collision as resisting the flow. Tunnelling between modes gives 16% of it, or 0.23 W/(m K), which is left out of the shares of the heat above. Our own correction for the longest sound waves, which phono3py's mesh samples poorly, gives 8% of the conductivity. In grains of 100 nm, whose walls scatter every phonon, it is 1.26 W/(m K), or 88% as much. That includes 0.23 W/(m K) of tunnelling, which was calculated again with the walls' scattering added to the modes' widths. Of the heat in those grains, tunnelling aside, half is carried below 59 cm⁻¹ and nine tenths below 132, and the lowest three branches carry 57%. With tunnelling, the conductivity within such a grain is 1.83 W/(m K) along a, 0.40 along b and 1.56 along c. Tunnelling isn't calculated again for the mean values without four-phonon scattering and with one isotope of each element, but is held at 0.23 W/(m K).", "By the fitted force constants, the lowest optical mode at Γ is 55 cm⁻¹, moving the atoms mostly along a, with 91% of its kinetic energy on Hf; and the lowest mode of the waves that double the cell, at the zone-boundary point q = (1, 0, 0) ≡ (0, 1, 0), is 22 cm⁻¹, moving the atoms mostly along c, with 64% of its kinetic energy on Hf, 21% on S (12% on S2) and 13% on Cu. Under 40 cm⁻¹ the fit can be off by tens of cm⁻¹, and can hide a weak instability. A mode can be low because its atoms are heavy, so these shares needn't show which atom is held most loosely.", "At 600 K its phonons are strongly damped. Heat then also shifts their frequencies, which is left out, and can change the value by a third or more.", "A separate calculation of its harmonic spectrum, by frozen waves, found no imaginary mode at its own wavevectors."]}, "run_times": {"this_property": ["Drawing of randomly displaced supercells: 2 s on 4 vCPUs (AMD EPYC).", "r²SCAN single point, 104 runs: from 9 s (36 atoms, 10 k-points) to 46 s (60 atoms, 24 k-points) on 16 vCPUs, summing to 29 min.", "r²SCAN single point, 18 runs: from 20 s to 27 s (both of those: 36 atoms, 2×2×2 k-mesh) on 4 vCPUs (AMD EPYC), summing to 7.2 min.", "r²SCAN DFPT permittivity and Born charges with their ground state (12 atoms, 120 k-points, 810-point k-mesh for the density and further k-points of its own for the field's response): 1.8 min on 16 vCPUs (AMD EPYC).", "phono3py and FourPhonon, phonon Boltzmann transport with three-phonon scattering and randomly sampled four-phonon processes, after a fit of force constants to given forces (12 atoms, 750 three-phonon q-points): 4.2 min on 16 vCPUs (AMD EPYC).", "Together these used 9.9 vCPU-hours."]}}